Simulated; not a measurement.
{"formula": "FeRhIr2", "space_group": "I4/mmm", "property": "magnetic ground state among collinear orders", "method": {"name": "r²SCAN", "program": "dft", "known_error": "On metals of V to Ni other than oxides and halides in our tests, it told rightly whether a magnet has a net moment or is an antiferromagnet in 82 of 96, made strong magnets' net moments 14% too large on average, and gave moments to 13 of 22 that have no magnetic order. Its competing phases and elements may have used any of our builds. Put on one zero, their energies agreed within 0.13 meV per atom in nine of ten, but about one magnetic run in fifty ended in another state."}, "notes": ["The moments are spins alone, and a site's is that within a sphere whose radius is about 0.4 of its atom's shortest bond.", "The values with spin–orbit coupling rest on a further run, with no atom moved and the spins started along c. All the others leave it out.", "Moments that are too large can reverse the polarisation's sign, as they do in iron.", "r²SCAN puts the magnetic metals Cr, Fe and Co too low in energy beside many of their compounds, so one that has been made can seem unstable, most of all where that element is among its competing phases.", "In our tests r²SCAN made most magnetic metals' net moments too large, a few by over half. A weak moment can be several times too large, and even a large one may not be real."], "caution": "Some of these results are doubtful; see the notes after them.", "values": {"magnetic_order": "ferromagnetic", "kind_of_order_is_decided_in_this_method": true, "net_moment_μB_per_formula_unit": 3.49, "magnetisation_T": 0.75, "site_moments_μB": {"Fe": 3.21, "Rh": 0.11, "Ir": 0.15}, "spin_polarisation_at_fermi_level_percent": -16, "with_spin_orbit": {"sizes_of_spin_moments_μB": {"Fe": 3.19}, "net_spin_moment_μB_per_formula_unit": 3.46}, "without_it_on_the_same_k_points": {"sizes_of_spin_moments_μB": {"Fe": 3.21}, "net_spin_moment_μB_per_formula_unit": 3.47}, "list_of_orders": [{"order": "parallel spins", "energy_meV_per_magnetic_atom": 0}, {"order": "spins opposed in half of the Fe–Fe pairs at 3.81 Å and half at 4.63 Å", "energy_meV_per_magnetic_atom": 33}, {"order": "spins opposed in half of the Fe–Fe pairs at 3.81 Å and 1/4 at 4.63 Å", "energy_meV_per_magnetic_atom": 38}, {"order": "spins opposed in none of the Fe–Fe pairs at 3.81 Å and all at 4.63 Å", "energy_meV_per_magnetic_atom": 60}, {"order": "spins opposed in all of the Fe–Fe pairs at 3.81 Å and half at 4.63 Å", "energy_meV_per_magnetic_atom": 60}]}, "structure": {"cell": {"a": 3.807, "c": 7.54}, "sites": [["Fe", "2a", 0, 0, 0], ["Rh", "2b", 0, 0, 0.5], ["Ir", "4d", 0, 0.5, 0.25]], "relaxed_in": "r²SCAN", "starting_structure": "a calculated one from the Alexandria database"}, "ground_state": {"method": "r²SCAN", "program": "dft", "energy_above_hull_meV_per_atom": 36}, "notes_on_the_results": {"notes": ["By their coarse meshes of k-points, the list's energies can be several meV off.", "The polarisation is averaged over about 0.1 eV, and is negative since it favours the minority spin.", "This is the lowest state found from seven collinear starts. The list's distances and energies, per Fe, are from rougher runs with fewer k-points, on the structure relaxed from parallel spins. With the two compared states relaxed and with the full k-points, the best other state lies 24 meV per Fe higher. The list leaves out further states, from +86 up."]}}